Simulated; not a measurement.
{"formula": "CsTiSnCl6", "space_group": "C2", "property": "relaxed structure and formation energy", "method": {"name": "r²SCAN+U+rVV10 (U = 1.4 eV on Ti)", "program": "dft", "known_error": "On oxides and halides with a U in our tests, it missed measured formation enthalpies by 0.03 eV per atom and volumes by 2% on average. Its competing phases and elements may have used any of our builds. Put on one zero, their energies agreed within 0.13 meV per atom in nine of ten, but about one magnetic run in fifty ended in another state."}, "notes": ["A learned potential took the relaxation's first steps, and DFT finished it. No distortion of lower symmetry was looked for, except any that an order of spins or orbitals brings, so the crystal may be unstable against one.", "The values with spin–orbit coupling rest on a further run, with no atom moved and the spins started along c. All the others leave it out.", "The hull is built from a list of measured and predicted phases of these elements, in the same method. Most of those were relaxed by a learned potential and then loosely by DFT, which in a few left the potential's cell as it was.", "The energies of the metals with a U, and of O₂, F₂ and Cl₂, each have a shift that is fitted to measured formation enthalpies.", "A label such as Cl1 counts that element's sites, in the structure's order.", "The formation energy is relative to bcc Cs, Ti's fitted energy, grey Sn and Cl₂'s fitted energy.", "Our list of phases has no other structure of this formula, so none was compared.", "In our tests on five chlorides and bromides, the gap in r²SCAN with a U was up to 1.5 eV too narrow.", "r²SCAN+U+rVV10 can choose the wrong magnetic order, or give one to a crystal that really has none.", "A U can give moments to a compound with one d electron that really has none, as it does the metal SrVO₃, and VO₂, whose ions really pair.", "With a U, an order of the d orbitals can distort a crystal far more than it really does."], "caution": "Some of these results are doubtful; see the notes after them.", "values": {"formation_energy_eV_per_atom": -1.728, "energy_above_hull_meV_per_atom": 62, "band_gap_eV": 1.79, "gap_is_direct": false, "least_direct_gap_eV": 1.84, "density_g_per_cm3": 2.95, "volume_Å3_per_atom": 32.06, "magnetic_order": "ferromagnetic", "kind_of_order_is_decided_in_this_method": false, "net_moment_μB_per_formula_unit": 1.0, "formation_energy_with_spin_orbit_eV_per_atom": -1.725, "band_gap_with_spin_orbit_eV": 1.78, "dimensions_of_bonding": 3, "is_polar": true, "nearest_neighbours_Å": {"Ti–Cl": 2.39, "Sn–Cl": 2.65, "Cs–Cl": 3.38}, "neighbours": {"Cs": "6 Cl (2 at 3.38, 2 at 3.39 and 2 at 3.52 Å) [2 more Cl at 4.22 Å]", "Ti": "6 Cl (2 at 2.39 and 4 at 2.48 Å) [TiCl₆ octahedron, angles 84 to 101°]", "Sn": "6 Cl (2 at 2.65, 2 at 2.80 and 2 at 3.04 Å)", "Cl1": "1 Ti at 2.48 Å, 1 Sn at 2.65 Å (Ti–Cl–Sn 99°) and 1 Cs at 3.39 Å", "Cl2": "1 Ti at 2.48 Å, 1 Sn at 2.80 Å (Ti–Cl–Sn 101°) and 1 Cs at 3.38 Å", "Cl3": "1 Ti at 2.39 Å, 1 Sn at 3.04 Å (Ti–Cl–Sn 97°) and 1 Cs at 3.52 Å"}, "shortest_distances_of_other_pairs_Å": {"Ti–Sn": 3.9}, "lowest_mixture_of_other_formulas": [{"formula": "Cs3Ti2Cl9", "space_group": "Cmc2_1", "share_of_atoms": 0.389, "formation_energy_eV_per_atom": -2.166, "structure_is_from": "the Materials Project"}, {"formula": "SnCl2", "space_group": "Pnma", "share_of_atoms": 0.333, "formation_energy_eV_per_atom": -1.144, "structure_is_from": "the Materials Project"}, {"formula": "CsTi2Cl7", "space_group": "P2/c", "share_of_atoms": 0.278, "formation_energy_eV_per_atom": -2.041, "structure_is_from": "the Materials Project"}], "energy_above_that_mixture_meV_per_atom": 62}, "structure": {"cell": {"a": 7.651, "b": 10.739, "c": 7.038, "beta": 93.76}, "sites": [["Cs", "2a", 0, 0, 0], ["Ti", "2b", 0, 0.3372, 0.5], ["Sn", "2b", 0, 0.7007, 0.5], ["Cl", "4c", 0.1436, 0.5088, 0.6869], ["Cl", "4c", 0.1896, 0.1901, 0.6905], ["Cl", "4c", 0.2063, 0.3276, 0.26]], "relaxed_in": "r²SCAN+U+rVV10 (U = 1.4 eV on Ti)", "before_relaxation": {"source": "a calculated one from the Alexandria database", "space_group": "P312", "cell": {"a": 7.043, "c": 7.535}, "sites": [["Cs", "1a", 0, 0, 0], ["Ti", "1d", "1/3", "2/3", 0.5], ["Sn", "1f", "2/3", "1/3", 0.5], ["Cl", "6l", 0.0421, 0.3932, 0.3111]]}}, "notes_on_the_results": {"notes": ["The lowest orders that were compared lie within 1 meV per magnetic atom of each other, so in this method the crystal would order only below about 10 K, if at all, unless other pairs of spins couple more strongly.", "The crystal's relaxation moved far from the starting structure.", "The crystal's relaxation began in space group P312 with 9 atoms in the primitive cell, and didn't keep that symmetry.", "Through its 6 Cl, Ti shares edges with 3 Sn. Through its 6 Cl, Sn shares edges with 3 Ti. That count leaves out Cs.", "The magnetic order is undecided, since the lowest states are too close to rank with confidence.", "Occupations of the d shells' natural orbitals, out of 1 for each spin, with U = 1.4 eV on Ti: Ti, majority 0.99, 0.28, 0.20, 0.12, 0.11 and minority 0.24, 0.20, 0.10, 0.09, 0.06.", "The electrons with a U may settle in several states, and this is the lowest that a search found in this cell. The orbitals with a U have less symmetry than the starting structure, and the atoms were free to follow.", "The band gap is indirect, from the zone-boundary point k = (0, 1, 0.5) to a point near k = (0.5, 0, −0.09). Both edges of the gap belong to the majority spin. The least direct gap within one spin lies at the zone-boundary point k = (0.5, 0.5, 0). Here k is in the reciprocal axes of the conventional cell."]}, "run_times": {"relaxation_and_ground_state": ["The learned potential PET-MAD, first guess at the structure, which DFT may not use (9 atoms): 8 s on 4 vCPUs (AMD EPYC).", "r²SCAN+U+rVV10 single point, 12 runs (9 atoms): from 15 s (36 k-points, light settings) to 79 s (5×5×5 k-mesh, spin-polarised, light settings) on 4 vCPUs (Intel Xeon), summing to 6.8 min.", "r²SCAN+U+rVV10 single point, 14 runs (spin-polarised): from 9 s (18 atoms, 18 k-points, light settings) to 64 s (18 atoms, 96 k-points, light settings) on 16 vCPUs (Intel Xeon), summing to 6.2 min.", "r²SCAN+U+rVV10 search for the lowest filling of the orbitals, 3 runs (9 atoms, spin-polarised, light settings): from 30 s (8 k-points) to 5.8 min (12 k-points) on 4 vCPUs (Intel Xeon), summing to 9.3 min.", "r²SCAN+U+rVV10 relaxation, 3 runs (9 atoms, spin-polarised): from 21 s (36 k-points, 2 steps) to 77 s (48 k-points, 10 steps) on 16 vCPUs, summing to 2.0 min.", "r²SCAN+U+rVV10 single point with band energies, 2 runs (9 atoms, 196 k-points, spin-polarised): 35 s (bands at 37 k-points) and 49 s (bands at 78 k-points) on 16 vCPUs (Intel Xeon).", "r²SCAN+U+rVV10 single point with band energies (9 atoms, 3×3×3 k-mesh, bands at 15 k-points, spin-polarised): 34 s on 4 vCPUs (Intel Xeon).", "r²SCAN+U+rVV10+SOC single point with band energies (9 atoms, 3×3×3 k-mesh, bands at 15 k-points): 17 s on 16 vCPUs (Intel Xeon).", "Together these used 3.8 vCPU-hours."]}}